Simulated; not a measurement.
{"formula": "Y6GaAs2", "space_group": "P-62m", "property": "magnetic ground state among collinear orders", "method": {"name": "r²SCAN+rVV10", "program": "dft", "known_error": "On metals with no moment on V to Ni or in an f shell in our tests, it told rightly whether a magnet has a net moment or is an antiferromagnet in 4 of 7, gave moments to 7 of 18 that have no magnetic order, and made weak magnets' moments several times too large. Its competing phases and elements may have used any of our builds. Put on one zero, their energies agreed within 0.13 meV per atom in nine of ten, but about one magnetic run in fifty ended in another state."}, "notes": ["The moments are spins alone, and a site's is that within a sphere whose radius is about 0.4 of its atom's shortest bond.", "A label such as Y1 counts that element's sites, in the structure's order.", "r²SCAN+rVV10 can give a metal moments that are too large, or that the real one lacks, and can choose the wrong order."], "caution": "Some of these results are doubtful; see the notes after them.", "structure": {"cell": {"a": 7.849, "c": 4.273}, "sites": [["Y", "3f", 0.4129, 0, 0], ["Y", "3g", 0.7481, 0, 0.5], ["Ga", "1a", 0, 0, 0], ["As", "2d", "1/3", "2/3", 0.5]], "relaxed_in": "r²SCAN+rVV10", "starting_structure": "a calculated one from the Alexandria database"}, "values": {"magnetic_order": "ferromagnetic", "kind_of_order_is_decided_in_this_method": true, "net_moment_μB_per_formula_unit": 6.07, "magnetisation_T": 0.31, "site_moments_μB": {"Y1": 0.52, "Y2": 0.38, "Ga": -0.09}, "spin_polarisation_at_fermi_level_percent": -58, "list_of_orders": [{"order": "parallel spins", "energy_meV_per_magnetic_atom": 0}, {"order": "spins opposed in 2/3 of the Y1–Y2 pairs at 3.39 Å, 2/3 of the Y1–Y1 pairs at 4.10 Å and none of the Y2–Y2 pairs at 4.27 Å (0.2 to 0.5 μB on Y)", "energy_meV_per_magnetic_atom": 24}, {"order": "spins opposed in none of the Y1–Y2 pairs at 3.39 Å, 1/3 of the Y1–Y1 pairs at 4.10 Å and none of the Y2–Y2 pairs at 4.27 Å (0.4 μB on only 2/3 of the Y)", "energy_meV_per_magnetic_atom": 34}]}, "ground_state": {"method": "r²SCAN+rVV10", "program": "dft", "energy_above_hull_meV_per_atom": 69}, "notes_on_the_results": {"notes": ["By their coarse meshes of k-points, the list's energies can be several meV off.", "The polarisation is averaged over about 0.1 eV, and is negative since it favours the minority spin.", "This is the lowest state found from 12 collinear starts. The list's distances and energies, per Y, are from rougher runs with fewer k-points, on the structure relaxed from parallel spins. With the two compared states relaxed and with the full k-points, the best other state lies 19.2 meV per Y higher. The list leaves out further states, from +40 up."]}}